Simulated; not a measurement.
{"formula": "Bi12O16(AsO4)", "space_group": "I23", "property": "Bader charges", "method": {"name": "r²SCAN, with Bader's analysis of the density", "program": "our DFT code", "known_error": "In our tests on over 100 crystals, our DFT code's and VASP's mean charges of an element differed by 0.01 e in the median, and by about 0.3 e at most, in perchlorates, where our DFT code's match a calculation with all the electrons."}, "notes": ["A Bader charge is not an oxidation state: in a salt it's usually smaller, and in an alloy it also counts how the atoms share the space.", "Our own script averages the atoms' charges, and gives any maximum of the density on a bond between two like atoms of a non-metal or metalloid to those atoms.", "Electrons between the atoms, as in an electride, count as an atom's unless the density has a maximum there.", "The values leave out spin–orbit coupling."], "caution": "The crystal's structure or ground state is in some doubt; see the notes after the results.", "values": {"mean_charges_e": {"Bi": 1.84, "As": 2.75, "O": -1.24}, "mean_basin_volumes_Å3": {"Bi": 20.5, "As": 7.6, "O": 14.4}}, "structure": {"cell": {"a": 10.271}, "sites": [["Bi", "24f", 0.0235, 0.1762, 0.3244], ["As", "2a", 0, 0, 0], ["O", "8c", 0.1982, 0.1982, 0.1982], ["O", "8c", 0.4044, 0.4044, 0.4044], ["O", "24f", 0.0086, 0.3662, 0.7472]], "relaxed_in": "r²SCAN", "starting_structure": "a calculated one from the Materials Project"}, "ground_state": {"method": "r²SCAN", "program": "our DFT code", "energy_above_hull_meV_per_atom": 20, "magnetic_order": "none"}, "notes_on_the_results": {"notes": ["The remaining notes are on the crystal's structure and ground state.", "The ground state's Fermi level lies about 0.3 eV above a gap of about 3.0 eV, with 1 electron between them for every 33 atoms. A functional without exact exchange, or a high symmetry, can spread out a carrier that the real crystal traps."]}, "run_times": {"this_property": ["Our DFT code, r²SCAN single point with Bader charges (33 atoms, 6×6×6 k-mesh): 30 s on 16 vCPUs (Intel Xeon)."]}}